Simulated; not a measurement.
{"title": "On InF₃(01-12), one In atom takes 1 NMe₃", "sort": "ligand addition", "process": "A model of a step in thermal atomic layer etching. Materials and reagents are varied systematically, so this pair needn't be a known or workable etch.", "surface": "InF₃(01-12). The reacting atom is one of the top In atoms, chosen for its low coordination. It starts with 6 F as neighbours, of which no F is terminal.", "notation": "Each energy is that of its equation's right side less the left, so it's negative where energy is released. What isn't in square brackets is a gas. NMe₃ is trimethylamine.", "series": [{"series": "On fluorides and fluorinated surfaces, a metal atom takes 1 NMe₃", "what_changes": "the surface", "here": "InF₃(01-12)"}, {"series": "On InF₃(01-12), one In atom takes 1 of a neutral base", "what_changes": "the ligand", "here": "NMe₃"}, {"series": "On InF₃(01-12), one In atom takes one NMe₃ after another", "what_changes": "their number", "here": 1}], "method": {"slab": "The slab was cut from the crystal, at r²SCAN+rVV10's lattice, as a stoichiometric and nonpolar one whose ending the learned potential PET-MAD chose. Both its sides were relaxed in r²SCAN+rVV10 before its lowest atoms were held. As it relaxed, the face rebuilt itself, so that its top octahedra share edges in pairs, and none has a terminal F. For this record DFT relaxed all but the 24 held atoms of the slab's 96 (In₂₄F₇₂), in a periodic cell of 11.46 by 11.74 Å at 61° (1.17 nm²) that is 30 Å high.", "dft": "Plane-wave PAW DFT in our DFT code, with a cutoff of 570 eV (around which the plane waves fade out), the Γ point alone, Gaussian smearing of 0.02 eV and a dipole correction. Each gas is one molecule in a box, at the same cutoff. Structures were converged on r²SCAN+rVV10's own forces, to 0.03 eV/Å unless a doubt says otherwise, by our optimiser, in which a learned potential only chooses the next point. Each energy is then a single point with a search for lower electronic states, magnetic ones included. The values in HSE06-D3(BJ), rev-vdW-DF2, RPBE and ωB97M-V are such single points on r²SCAN+rVV10's structures, and not those methods' own minima or saddles. RPBE has no dispersion term, so can put a state that dispersion binds, as it does a large adsorbed molecule, far too high.", "search": "Each changed surface was searched with the potential PET-MAD-S 1.6, learned from r²SCAN without spin, with D3(BJ) added, in 240 to 480 relaxations from random starts, short hot dynamics, ligands placed anew and hops of anions. Only forms in which every ligand is whole and bonded to the reacting atom, and no other metal atom has moved by over 1.6 Å, were counted. Those counts include a deeper search, from new starts and with more moves of anions, for the surface without its In atom and 3 F. The vacancy was also searched without the limit on moves, which found nothing over 0.1 eV below the given form. More starts were then made from these states' forms and their relatives' (with other ligands, or more or fewer, on this slab or a like one), and most were first relaxed and ranked with a second learned potential. Such a start led DFT to the given form of [the surface without its In atom and 3 F]. This record's counts and times leave out that ranking, and the starts that weren't kept. Molecules' shapes and spins were searched with the learned potential OrbMol-v2. DFT relaxed the lowest one or few of each, and its own lowest is given. A lower form may exist.", "crystal": "The bulk crystal is InF₃ in the space group R-3c, relaxed in r²SCAN+rVV10, with a 5×5×5 mesh of k-points."}, "known_errors": ["This sort of step hasn't been checked against measurements on surfaces.", "A search with twice the effort and another seed led DFT to a form of one of the changed surfaces over 0.1 eV lower in 11 of 46 repeated cases (by up to 1.33 eV). Those repeats were made without any deeper search. On halides, slabs with 1.5 to 2.1 times the atoms changed 12 cases' energies by 0.076 eV on average (2.1% of their mean size), and by at most 0.22. VASP, on the same structures and where it found the same total moments, changed 26 cases' energies by 0.035 eV on average (1.3% of their mean size), and by at most 0.18. A finer k-mesh changed 24 cases' energies by 0.007 eV on average (0.2% of their mean size), and by at most 0.08.", "With two or more ligands on the atom, one search alone can miss a far lower form. ", "Molecules and crystals passed our check of the changes between like cases, against measured or tabulated enthalpies, which include the vibrations that these energies lack. r²SCAN+rVV10's mean errors, with their shares of the enthalpies' mean size, were 0.17 eV (5%) for 19 sublimations of halides, 0.10 eV (9%) for 13 gaseous dimers and adducts, 0.31 eV (33%) for 9 gas reactions that each exchange two to four F for Cl (half of it from InF₃ alone) and 0.33 eV (35%) for 4 reactions that form gaseous acetylacetonates. In the first two groups its values mostly lie above the enthalpies. On r²SCAN+rVV10's structures the four shares were 4, 8, 50 and 52% in HSE06-D3(BJ); 11, 10, 39 and 46% in rev-vdW-DF2; 43, 42, 41 and 53% in RPBE; 4, 5, 35 and 24% in ωB97M-V.", "Energies are electronic ones, extrapolated to no smearing, with no zero-point, thermal or entropy terms and no spin–orbit coupling. They hold for this slab and coverage, and the slab's size wasn't varied for this case.", "These are differences between minima. No barrier was calculated, nor any decomposition of the ligands, and each gas is the one written molecule, though some would condense or form larger ones."], "values": [{"quantity": "energy to take up the last ligand", "definition": "[the starting surface] + NMe₃ → [the surface with 1 NMe₃ on its In atom]", "eV": {"r²SCAN+rVV10": -1.23, "HSE06-D3(BJ)": -1.16, "rev-vdW-DF2": -1.14, "RPBE": -0.25, "ωB97M-V": -1.2}, "agreement": "The 4 methods with dispersion agree on the sign, and span 0.09 eV, or 7% of r²SCAN+rVV10's value. RPBE, without dispersion, has the same sign as r²SCAN+rVV10."}, {"quantity": "energy for the atom to leave with its ligands", "definition": "[the surface with 1 NMe₃ on its In atom] → [the surface without its In atom and 3 F] + InF₃(NMe₃)", "eV": {"r²SCAN+rVV10": 4.28, "HSE06-D3(BJ)": 3.89, "rev-vdW-DF2": 3.38, "RPBE": 1.54, "ωB97M-V": 4.11}, "agreement": "The 4 methods with dispersion agree on the sign, and span 0.90 eV, or 21% of r²SCAN+rVV10's value. RPBE, without dispersion, has the same sign as r²SCAN+rVV10."}, {"quantity": "energy for the atom to leave as its plain halide", "definition": "[the starting surface] → [the surface without its In atom and 3 F] + InF₃", "eV": {"r²SCAN+rVV10": 4.86, "HSE06-D3(BJ)": 4.41, "rev-vdW-DF2": 3.85, "RPBE": 2.49, "ωB97M-V": 4.68}, "agreement": "The 4 methods with dispersion agree on the sign, and span 1.01 eV, or 21% of r²SCAN+rVV10's value. RPBE, without dispersion, has the same sign as r²SCAN+rVV10."}, {"quantity": "energy of the whole removal from this site", "definition": "[the starting surface] + NMe₃ → [the surface without its In atom and 3 F] + InF₃(NMe₃)", "eV": {"r²SCAN+rVV10": 3.05, "HSE06-D3(BJ)": 2.73, "rev-vdW-DF2": 2.24, "RPBE": 1.29, "ωB97M-V": 2.91}, "agreement": "The 4 methods with dispersion agree on the sign, and span 0.81 eV, or 27% of r²SCAN+rVV10's value. RPBE, without dispersion, has the same sign as r²SCAN+rVV10."}, {"quantity": "energy of the whole removal from the bulk crystal", "definition": "[one In atom's share of the bulk crystal] + NMe₃ → InF₃(NMe₃)", "eV": {"r²SCAN+rVV10": 1.86, "HSE06-D3(BJ)": 1.65, "rev-vdW-DF2": 1.33, "RPBE": 0.75, "ωB97M-V": 1.74}, "agreement": "The 4 methods with dispersion agree on the sign, and span 0.53 eV, or 28% of r²SCAN+rVV10's value. RPBE, without dispersion, has the same sign as r²SCAN+rVV10."}], "notes": ["In the search for the surface with 1 NMe₃ on its In atom, the learned potential met a form 0.11 eV below its own lowest, in which a ligand was no longer bonded to the reacting atom, and which DFT didn't calculate. That form was passed over, so the state may be metastable.", "With 1 NMe₃, 1 of the surface's own F has gone to a new site, and that state's energy includes this, on which the methods can differ much."], "states": {"about": "All of these are r²SCAN+rVV10's, unless a key names another method. An atom's number is its place in the cell, and a bonded neighbour is any atom within about 1.3 times the sum of the covalent radii. A slab's gap and edges are those of the whole thin slab at its k-points, surface states and underside included, so they aren't the material's own. Where a molecule has no bound empty level, its LUMO is a state of its box. The dipole is the whole cell's, and is positive where its positive end is on top. Numbers differ from state to state. Positions are those of the reacting atom, its ligands and their bonded neighbours, or of the atoms around a vacancy, with the vacuum along +z.", "each": [{"state": "the starting surface", "formula": "In₂₄F₇₂", "bonded_neighbours_Å": {"In22": "F41 2.08, F42 2.08, F74 2.09, F86 2.09, F88 2.10, F91 2.13"}, "bonds_that_tie_it_to_the_surface_Å": {"In22": [2.08, 2.08, 2.09, 2.09, 2.1, 2.13]}, "bader_charges_e": {"In22": 2.23}, "gap_eV": {"r²SCAN+rVV10": 4.75, "HSE06-D3(BJ)": 6.19}, "band_edges_from_the_vacuum_eV": {"r²SCAN+rVV10": {"highest_filled": -9.62, "lowest_empty": -4.87}, "HSE06-D3(BJ)": {"highest_filled": -10.73, "lowest_empty": -4.55}}, "dipole_e_Å": -0.01, "positions_Å": "In22 2.01 -0.08 14.93; F41 0.46 1.10 15.64; F42 1.37 0.62 13.08; F74 3.32 1.38 15.64; F86 3.42 -1.03 13.72; F88 0.45 -1.48 14.90; F91 3.22 -1.28 16.20"}, {"state": "the surface with 1 NMe₃ on its In atom", "formula": "In₂₄C₃H₉NF₇₂", "other_starts_relaxed_by_dft_lie_higher_by_eV": [0.01, 0.07, 0.07], "bonded_neighbours_Å": {"In22": "F86 2.04, F41 2.07, F42 2.10, F88 2.11, F74 2.13, N97 2.29"}, "bonds_that_tie_it_to_the_surface_Å": {"In22": [2.04, 2.07, 2.1, 2.11, 2.13]}, "ligands'_bonds_to_metal_atoms_Å": ["NMe₃: N97–In22 2.29"], "rise_from_its_starting_place_Å": 0.23, "bader_charges_e": {"In22": 2.15, "N97": -1.07, "sum over the ligands": 0.22}, "gap_eV": {"r²SCAN+rVV10": 3.58, "HSE06-D3(BJ)": 4.61}, "band_edges_from_the_vacuum_eV": {"r²SCAN+rVV10": {"highest_filled": -7.69, "lowest_empty": -4.12}, "HSE06-D3(BJ)": {"highest_filled": -8.4, "lowest_empty": -3.79}}, "dipole_e_Å": 0.44, "positions_Å": "In22 1.79 -0.06 15.16; F41 0.00 0.95 15.39; F42 1.50 0.51 13.16; F74 3.19 1.49 15.55; F86 3.41 -1.08 14.43; F88 0.39 -1.62 14.89; N97 1.72 -0.38 17.43; C98 2.93 0.19 18.09; C99 1.65 -1.83 17.75; C100 0.52 0.28 17.99; H101 2.87 -0.03 19.16; H102 3.82 -0.28 17.67; H103 2.95 1.26 17.93; H104 1.52 -1.94 18.83; H105 0.81 -2.28 17.23; H106 2.58 -2.31 17.45; H107 -0.38 -0.14 17.55; H108 0.56 1.35 17.79; H109 0.52 0.12 19.07"}, {"state": "NMe₃", "formula": "C₃H₉N", "bader_charges_e": {"N1": -1.03}}, {"state": "the surface without its In atom and 3 F", "formula": "In₂₃F₆₉", "other_starts_relaxed_by_dft_lie_higher_by_eV": [0.22, 0.49, 0.71, 0.75], "bonded_neighbours_Å": {"F41": "In21 2.05, In8 2.10", "In21": "F40 1.93, F34 2.05, F41 2.05, F81 2.09, F69 2.09", "F40": "In21 1.93", "F84": "In9 2.07, In23 2.17", "F72": "In20 2.10, In17 2.14", "In23": "F59 2.07, F75 2.09, F68 2.10, F87 2.10, F74 2.15, F84 2.17", "F87": "In23 2.10, In9 2.14", "In9": "F84 2.07, F77 2.09, F82 2.10, F88 2.10, F43 2.10, F87 2.14"}, "gap_eV": {"r²SCAN+rVV10": 3.93, "HSE06-D3(BJ)": 5.39}, "dipole_e_Å": -0.36, "positions_Å": "In9 -5.19 -0.58 14.92; In21 -0.12 1.24 14.42; In23 -7.16 -3.26 14.96; F40 -0.06 1.31 16.34; F41 1.30 0.51 13.12; F72 3.00 3.24 15.85; F84 -6.94 -1.30 14.07; F87 -6.02 -2.05 16.24"}, {"state": "InF₃(NMe₃)", "formula": "InC₃H₉NF₃", "bonded_neighbours_Å": {"In1": "F3 1.96, F4 1.96, F2 1.96, N5 2.25"}, "bader_charges_e": {"In1": 2.02, "F2": -0.73, "F3": -0.73, "F4": -0.73, "N5": -1.09}, "homo_lumo_gap_eV": {"r²SCAN+rVV10": 5.55, "HSE06-D3(BJ)": 6.61}, "positions_Å": "In1 8.06 10.44 9.25; F2 6.73 10.02 10.63; F3 7.50 11.56 7.75; F4 9.94 10.48 9.78; N5 8.06 8.46 8.19; C6 8.48 7.42 9.16; C7 9.00 8.53 7.06; C8 6.69 8.19 7.71; H9 9.48 7.66 9.52; H10 8.49 6.44 8.67; H11 7.78 7.41 10.00; H12 9.03 7.58 6.53; H13 10.00 8.76 7.45; H14 8.68 9.33 6.39; H15 6.65 7.23 7.19; H16 6.39 8.98 7.03; H17 6.01 8.17 8.56"}, {"state": "InF₃", "formula": "InF₃", "bonded_neighbours_Å": {"In1": "F4 1.92, F3 1.92, F2 1.92"}, "bader_charges_e": {"In1": 2.05, "F4": -0.68}}]}, "run_times": ["r²SCAN+rVV10 relaxation in our DFT code, with the learned potential PET-MAD choosing the steps, 15 runs (92 to 109 atoms): 27 to 107 s each on 16 vCPUs (AMD EPYC, AMD EPYC 9755, Intel Xeon).", "r²SCAN+rVV10 single point in our DFT code, with a search for lower electronic states, 15 runs (92 to 109 atoms): 34 to 116 s each on 16 vCPUs (AMD EPYC, AMD EPYC 9755, Intel Xeon).", "search for low forms with the learned potential PET-MAD and D3(BJ), 5 runs (92 to 109 atoms): 1,394 to 2,732 s each on 16 vCPUs (AMD EPYC, Intel Xeon).", "search for low forms with the learned potential PET-MAD and D3(BJ) (96 atoms): 1,426 s on 32 vCPUs (AMD EPYC).", "rev-vdW-DF2 single point in our DFT code, with a search for lower electronic states, 4 runs (92 to 109 atoms): 29 to 76 s each on 16 vCPUs (AMD EPYC, AMD EPYC 9755, Intel Xeon 6975P-C).", "RPBE single point in our DFT code, with a search for lower electronic states, 4 runs (92 to 109 atoms): 19 to 54 s each on 16 vCPUs (AMD EPYC, AMD EPYC 9755, Intel Xeon 6975P-C).", "HSE06-D3(BJ) single point in our DFT code, with a search for lower electronic states, 2 runs (92 to 96 atoms): 15 s each on one H200.", "ωB97M-V single point in our DFT code, with a search for lower electronic states, 2 runs (92 to 96 atoms): 20 to 52 s each on one H200.", "HSE06-D3(BJ) single point in our DFT code, with a search for lower electronic states (109 atoms): 320 s on 16 vCPUs (Intel Xeon).", "ωB97M-V single point in our DFT code, with a search for lower electronic states (109 atoms): 995 s on 16 vCPUs (Intel Xeon 6975P-C).", "search for a molecule's low forms with the learned potential OrbMol-v2, 3 runs (4 to 17 atoms): 15 to 22 s each on 8 vCPUs (AMD EPYC, Intel Xeon).", "r²SCAN+rVV10 relaxation of a molecule in our DFT code, with the learned potential OrbMol-v2 choosing the steps, 3 runs (4 to 17 atoms): 20 to 27 s each on 16 vCPUs (AMD EPYC).", "r²SCAN+rVV10 single point of a molecule in our DFT code, with a search for lower electronic states, 3 runs (4 to 17 atoms): 34 to 201 s each on 8 vCPUs (AMD EPYC, Intel Xeon).", "rev-vdW-DF2 single point of a molecule in our DFT code, with a search for lower electronic states, 3 runs (4 to 17 atoms): 21 to 46 s each on 8 vCPUs (AMD EPYC, AMD EPYC 9755).", "RPBE single point of a molecule in our DFT code, with a search for lower electronic states, 3 runs (4 to 17 atoms): 11 to 65 s each on 8 vCPUs (AMD EPYC, Intel Xeon).", "HSE06-D3(BJ) single point of a molecule in our DFT code, with a search for lower electronic states, 2 runs (4 to 13 atoms): 23 to 30 s each on 8 vCPUs (AMD EPYC).", "ωB97M-V single point of a molecule in our DFT code, with a search for lower electronic states, 2 runs (4 to 13 atoms): 58 to 89 s each on 8 vCPUs (AMD EPYC).", "HSE06-D3(BJ) single point in our DFT code, with a search for lower electronic states (92 atoms): 12 s on one H100.", "ωB97M-V single point in our DFT code, with a search for lower electronic states (92 atoms): 25 s on one H100.", "HSE06-D3(BJ) single point of a molecule in our DFT code, with a search for lower electronic states (17 atoms): 11 s on one H100.", "ωB97M-V single point of a molecule in our DFT code, with a search for lower electronic states (17 atoms): 25 s on one H100.", "r²SCAN+rVV10 single point of the bulk crystal in our DFT code, with a search for lower electronic states (8 atoms): 4 s on 16 vCPUs (AMD EPYC).", "rev-vdW-DF2 single point of the bulk crystal in our DFT code, with a search for lower electronic states (8 atoms): 5 s on 16 vCPUs (AMD EPYC).", "RPBE single point of the bulk crystal in our DFT code, with a search for lower electronic states (8 atoms): 4 s on 16 vCPUs (AMD EPYC).", "HSE06-D3(BJ) single point of the bulk crystal in our DFT code, with a search for lower electronic states (8 atoms): 83 s on 16 vCPUs (AMD EPYC).", "ωB97M-V single point of the bulk crystal in our DFT code, with a search for lower electronic states (8 atoms): 22 s on one H200."]}